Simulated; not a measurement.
{"formula": "Ba2Am(BO3)2", "space_group": "C2/m", "property": "magnetic ground state among collinear orders", "method": {"name": "r²SCAN", "program": "dft", "known_error": "On compounds of Ce, Yb and the actinides in our tests, it told rightly whether a magnet has a net moment or is an antiferromagnet in 29 of 41, and gave moments to 30 of 43 that have no magnetic order."}, "notes": ["The moments are spins alone, and a site's is that within a sphere whose radius is about 0.4 of its atom's shortest bond.", "The values with spin–orbit coupling rest on a further run, with no atom moved and the spins started along c. All the others leave it out.", "The polarisation is averaged over about 0.1 eV.", "Nearly all the compounds of Am from which the hull is built are copies of like elements' compounds, so a missing competing phase is likelier than usual.", "A partly filled 5f shell has several states in r²SCAN, and a calculation can end in one that is up to 0.1 eV per atom above the lowest, with another gap and another ranking of the magnetic orders. In our tests against measurement, r²SCAN bound trivalent americium too weakly, by about 0.8 eV for each Am atom, and tetravalent by 0.4. So it can make americium divalent where it really isn't.", "The moments on americium are the spins alone, without the orbital moment. In trivalent americium, the usual kind, the orbital moment cancels the spin, so americium may really have no moment.", "r²SCAN can give a metal moments that are too large, or that the real one lacks, and can choose the wrong order."], "caution": "Some of these results are doubtful; see the notes after them.", "values": {"magnetic_order": "ferromagnetic", "kind_of_order_is_decided_in_this_method": false, "net_moment_μB_per_formula_unit": 7.0, "magnetisation_T": 0.5, "site_moments_μB": {"Am": 6.12}, "spin_polarisation_at_fermi_level_percent": 95, "with_spin_orbit": {"sizes_of_spin_moments_μB": {"Am": 5.91}, "net_spin_moment_μB_per_formula_unit": 6.84}, "without_it_on_the_same_k_points": {"sizes_of_spin_moments_μB": {"Am": 6.12}, "net_spin_moment_μB_per_formula_unit": 7.0}, "list_of_orders": [{"order": "spins opposed in none of the Am–Am pairs at 5.46 Å, all at 5.64 Å, all at 6.78 Å and none at 6.97 Å", "energy_meV_per_magnetic_atom": -0.4}, {"order": "spins opposed in none of the Am–Am pairs at 5.46 Å, all at 5.64 Å, none at 6.78 Å and all at 6.97 Å", "energy_meV_per_magnetic_atom": -0.2}, {"order": "parallel spins", "energy_meV_per_magnetic_atom": 0}, {"order": "spins opposed in all of the Am–Am pairs at 5.46 Å, half at 5.64 Å, half at 6.78 Å and none at 6.97 Å", "energy_meV_per_magnetic_atom": 0.9}]}, "structure": {"cell": {"a": 9.862, "b": 5.46, "c": 6.971, "beta": 120.03}, "sites": [["Ba", "4i", 0.2062, 0, 0.6851], ["Am", "2a", 0, 0, 0], ["B", "4i", 0.4487, 0, 0.2539], ["O", "4i", 0.2881, 0, 0.1644], ["O", "8j", 0.0306, 0.2809, 0.2964]], "relaxed_in": "r²SCAN", "starting_structure": "a guess, made by putting other elements into another crystal's structure, with its cell estimated from like compounds, by learned potentials and a fit to DFT's volumes"}, "ground_state": {"method": "r²SCAN", "program": "dft", "energy_above_hull_meV_per_atom": 22}, "notes_on_the_results": {"notes": ["By their coarse meshes of k-points, the list's energies can be several meV off.", "The magnetic order is undecided, since the lowest states are too close to rank with confidence. One of them has opposed spins and no net moment, and the values are for another.", "This is the lowest state found from six collinear starts. The list's distances and energies, per Am, are from rougher runs with fewer k-points, on the structure relaxed from parallel spins. With the full k-points, and relaxed only where that promised a gain, the best other state lies 1.4 meV per Am higher. The list leaves out further states, from +1.1 up.", "The minority spin has a gap of 4.17 eV, with the Fermi level within 0.05 eV of its upper edge. r²SCAN puts the filled 5f levels of americium too high and the empty ones too low, which can close a gap, and then makes its magnetic order and spin polarisation unreliable. Such salts are usually insulators, so the real crystal may well have a gap.", "Spin–orbit coupling takes the ground state's density of states at the Fermi level from 0.08 to 0.40 per eV per atom."]}}